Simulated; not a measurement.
{"formula": "Rb2TcCl6", "space_group": "Fm-3m", "property": "refractive index and optical absorption", "method": {"name": "r²SCAN+rVV10 by independent particles, moved to HSE06's gap, without excitons, local fields, phonons or spin–orbit coupling", "program": "dft", "known_error": "We have no test on magnets, and in our tests on 54 other crystals with direct gaps over 1.2 eV, it missed the refractive index measured below the gap by 3% on average."}, "notes": ["In a magnet one shift for all transitions is crude, and those within an ion's own shell, which colour many such crystals, are missing. Its magnetic order, with its orbitals, has less symmetry than the given structure, and so adds to any difference between polarisations. Domains, or warmth, would average that part out.", "The onsets share the error of HSE06's gap. In our one test on a magnet of a 4d or 5d metal HSE06's gap was about 2 eV wider than the measured one, and in 44 magnetic insulators of 3d metals it missed by 0.7 eV on average.", "The remaining notes are on the crystal's structure and ground state.", "Without a U, the gap in r²SCAN+rVV10 of a compound with moments on an open d shell can be several times too narrow.", "r²SCAN+rVV10 can choose the wrong magnetic order, or give one to a crystal that really has none."], "caution": "Some of these results are doubtful; see the notes after them.", "values": {"refractive_index_at_long_wavelengths": 1.88, "electronic_permittivity": 3.54, "refractive_index_at_589_nm": 1.95, "abbe_number": 17, "onset_of_direct_absorption_at_1_per_μm_eV": 3.5, "onset_above_band_gap_eV": 0.37, "onset_of_direct_absorption_at_10_per_μm_eV": 3.54, "direct_absorption_at_589_nm_per_μm": 0, "efficiency_of_an_ideal_solar_cell_0.5_μm_thick_by_direct_absorption_percent": 0.9}, "structure": {"cell": {"a": 9.867}, "sites": [["Rb", "8c", 0.25, 0.25, 0.25], ["Tc", "4a", 0, 0, 0], ["Cl", "24e", 0.2394, 0, 0]], "relaxed_in": "r²SCAN+rVV10", "starting_structure": "a calculated one from the Materials Project"}, "ground_state": {"method": "r²SCAN+rVV10", "program": "dft", "energy_above_hull_meV_per_atom": 0, "magnetic_order": "antiferromagnetic"}, "notes_on_the_results": {"notes": ["Every transition is moved up by 1.18 eV, which makes the least direct gap 3.30 eV, as in HSE06. The band gap in HSE06 is 3.13 eV, and without phonons nothing is absorbed between the two.", "The transition across r²SCAN+rVV10's least direct gap is forbidden or nearly so: its Kane energy 2|p|²/m is under 0.01 eV. The first transition at that point whose mean Kane energy is 1 eV or more lies 0.90 eV higher.", "The polarisations' onsets lie close together: their spread, from where one reaches 1 per μm to where all do, is 0.01 eV.", "Up to 10 eV, the mean ε₂, smoothed by 0.1 eV, has 6 peaks, of which the lowest in energy and the most prominent are 1.2 at 3.6 eV, 3.5 at 4.4 eV, 3.6 at 6.2 eV and 3.6 at 7.0 eV.", "Sunlight (AM1.5G) offers 1.2 mA/cm² above the band gap of 3.13 eV, of which a film 500 nm thick on a mirror, with no reflection at its front, absorbs 0.3 by direct transitions. With only the radiative loss of a perfect absorber with that gap, a film's efficiency would be 0.9%.", "The order of its spins splits polarisations that the given structure makes alike, so the spread of the onsets is unsure, and the birefringence may owe something to that order."]}, "run_times": {"this_property": ["HSE06 single point with band energies (18 atoms, 3×3×3 k-mesh, bands at 7 k-points, spin-polarised): 31 s on 16 vCPUs (AMD EPYC).", "r²SCAN+rVV10 single point with independent-particle optics (18 atoms, 108 k-points, 172 bands, k·p interpolation between the k-points, spin-polarised): 68 s on 16 vCPUs (AMD EPYC).", "r²SCAN+rVV10 single point with independent-particle optics (18 atoms, 108 k-points, 1 k-point for the optics, 43 empty bands, spin-polarised): 45 s on 16 vCPUs (Intel Xeon).", "Together these used 38 vCPU-minutes."]}}